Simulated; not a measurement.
{"formula": "BiMnO4", "space_group": "Cmcm", "property": "refractive index and optical absorption", "method": {"name": "r²SCAN+U by independent particles, moved to HSE06's gap, without excitons, local fields, phonons or spin–orbit coupling", "program": "dft", "known_error": "We have no test on magnets, and in our tests on 54 other crystals with direct gaps over 1.2 eV, it missed the refractive index measured below the gap by 3% on average."}, "notes": ["In a magnet one shift for all transitions is crude, and those within an ion's own shell, which colour many such crystals, are missing. If p, d or f levels of Bi form a band edge, spin–orbit coupling mixes them, which can brighten a weak or forbidden transition, though not one that parity forbids, and can shrink the spread between polarisations.", "Spin–orbit coupling, which is left out, narrows the band gap by an estimated 0.18 eV, and may move the onsets by as much.", "The onsets share the error of HSE06's gap. In our tests on 44 magnetic insulators of 3d metals, HSE06 missed the measured gap, mostly an edge of absorption, by 0.7 eV on average, and was usually too wide.", "Coordinates of k are in the reciprocal axes of the conventional cell.", "The remaining notes are on the crystal's structure and ground state.", "In our tests on oxides, the gap in r²SCAN with a U missed measured ones by 0.5 eV on average, and was about as often too wide as too narrow.", "With spin–orbit coupling a gap in r²SCAN+U is usually too narrow, so it needn't be nearer the real one than the gap without.", "r²SCAN+U can choose the wrong magnetic order, or give one to a crystal that really has none."], "caution": "The crystal's structure or ground state is in some doubt; see the notes after the results.", "values": {"refractive_index_at_long_wavelengths": 2.38, "electronic_permittivity": 5.68, "refractive_index_at_589_nm": 2.59, "refractive_index_at_589_nm_by_polarisation": {"along a": 2.7, "along b": 2.66, "along c": 2.41}, "birefringence_at_long_wavelengths": 0.192, "birefringence_at_589_nm": 0.292, "abbe_number": null, "onset_of_direct_absorption_at_1_per_μm_eV": 2.49, "onset_above_band_gap_eV": 0.19, "onset_of_direct_absorption_at_10_per_μm_eV": 2.99, "direct_absorption_at_589_nm_per_μm": 0, "efficiency_of_an_ideal_solar_cell_0.5_μm_thick_by_direct_absorption_percent": 11.6}, "structure": {"cell": {"a": 7.206, "b": 6.623, "c": 7.297}, "sites": [["Bi", "4c", 0, 0.1078, 0.25], ["Mn", "4c", 0, 0.6433, 0.25], ["O", "8f", 0, 0.1823, 0.5758], ["O", "8g", 0.1885, 0.4975, 0.25]], "relaxed_in": "r²SCAN+U (U = 1.7 eV on Mn)", "starting_structure": "a calculated one from the Open Quantum Materials Database"}, "ground_state": {"method": "r²SCAN+U", "program": "dft", "energy_above_hull_meV_per_atom": 186, "magnetic_order": "antiferromagnetic"}, "notes_on_the_results": {"notes": ["Every transition is moved up by 0.98 eV, which makes the least direct gap 2.49 eV, as in HSE06. The band gap in HSE06 is 2.29 eV, and without phonons nothing is absorbed between the two.", "The transition across r²SCAN+U's least direct gap, at a point near k = (0.94, 0, 0.5), is weak: its Kane energy 2|p|²/m is 0.70 eV, as a mean over polarisations (0.86 along a, 1.2 along b and 0.00 along c). The first transition at that point whose mean Kane energy is 1 eV or more lies 2.47 eV higher.", "Some polarisation reaches 1 per μm at 2.49 eV, and at 2.74 eV all of them do, a spread of 0.26 eV. By axis, it is first reached at 2.49 eV along a, 2.49 eV along b and 2.74 eV along c.", "Up to 9 eV, the mean ε₂, smoothed by 0.1 eV, has peaks of 6.6 at 5.3 eV and 7.1 at 6.2 eV.", "The mean index rises by 0.3993 from 656 to 486 nm, for an Abbe number of 4.0, which doesn't count, since the crystal absorbs at or near those wavelengths.", "The mean indices, the absorption, its onsets and the efficiency are from n and k averaged over the three principal polarisations, whose permittivities are the eigenvalues of the complex tensor. The electronic permittivity is the mean of those eigenvalues in the static limit, and so needn't be the mean index squared.", "Sunlight (AM1.5G) offers 9.1 mA/cm² above the band gap of 2.29 eV, of which a film 500 nm thick on a mirror, with no reflection at its front, absorbs 6.3 by direct transitions. With only the radiative loss of a perfect absorber with that gap, a film's efficiency would be 11.6%.", "The remaining notes are on the crystal's structure and ground state.", "Another structure of this formula, one built by analogy with a form of BiVO₄, in space group I4_1/amd, lies 13 meV per atom below the crystal."]}, "run_times": {"this_property": ["HSE06 single point with band energies (12 atoms, 63 k-points, bands at 9 k-points, spin-polarised): 40 s on 16 vCPUs (Intel Xeon).", "r²SCAN+U single point with independent-particle optics (12 atoms, 216 k-points, 102 bands, k·p interpolation between the k-points, spin-polarised): 5.2 min on 4 vCPUs (Intel Xeon).", "r²SCAN+U single point with independent-particle optics (12 atoms, 216 k-points, 1 k-point for the optics, 28 empty bands, spin-polarised): 3.2 min on 4 vCPUs (Intel Xeon).", "Together these used 44 vCPU-minutes."]}}